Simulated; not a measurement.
{"fragment": "MoO(OH)N", "formula": "MoHNO2", "face": "β-Mo₂N(001)", "about": "Part of a network of reactions for the thermal atomic layer deposition of Mo2N on itself. The slab was cut from the crystal at rev-vdW-DF2's lattice (a = 4.244, c = 7.987 Å), and is 10.3 Å thick, with its lowest 67% of atoms held and Mo and N outermost. In rev-vdW-DF2 it had the lowest surface energy of 12 endings with the film's own formula, of 8 low-index faces that aren't polar, each in its smallest cell. In rev-vdW-DF2's tests of this slab with Cl, CO and an adatom, a finer k-mesh than the energies' moved an energy of adsorption by up to 0.03 eV (1.3%), a wider cell (where the site was the same) by 0.01 eV (0.4%), and more held layers by 0.01 eV (0.6%), where the percentages are of those energies' mean size. In rev-vdW-DF2 3.5% of the bulk crystal's phonon modes are imaginary, down to 125i cm⁻¹, so it may distort, though this slab didn't. By that functional's static energies this ending would take up more N wherever the film is stable, so a lone fragment here binds to a face that would probably be partly covered. Vibrations are taken on a rigid slab, so by the reduced mass the stretch of a bond to one of its N, other than H's, can be a quarter or more too low. The film is taken to be this form of the crystal, though it may grow in another, or be amorphous.", "method": "Plane-wave PAW DFT. rev-vdW-DF2 made the structures and vibrations, from starts that learned potentials proposed, and r²SCAN+rVV10, optB88-vdW and RPBE are single points on those structures. optB88-vdW is close kin to rev-vdW-DF2, so their agreement shows little, and RPBE has no dispersion, so it binds large fragments too weakly. A star marks what is adsorbed. Each fragment is alone in its cell on a clean face, where a film that grows is crowded and rough. Energies are electronic, with no zero-point energy unless they say so. The slab is Mo72N36, with its lowest 72 atoms held, in a cell of 1.08 nm² by 27.5 Å, with a dipole correction. Its k-mesh is 2×2 shifted for structures and 3×3 shifted for energies, which are extrapolated from a Gaussian smearing of 0.2 eV. Each energy had a search for lower electronic states. rev-vdW-DF2's also tested for a magnet, and the other methods have spin only where it found one. Free molecules and solids were relaxed in rev-vdW-DF2 too, in cells and meshes of their own, and each method has one cutoff for them and the slab. Atoms count as bonded within 1.22 times the sum of their covalent radii plus 0.1 Å, and hollows of different stacking aren't told apart. Wavenumbers are with the slab held still, so by the reduced mass the stretch of a bond to one of its atoms is too low, by up to about half where that atom is much the lighter.", "search": "The learned potential PET-MAD relaxed 112 starts, which were made by docking it at random sites. It then tried 64 changes to the lowest. Another learned potential relaxed 144 more starts. DFT relaxed 5 of the proposed structures.", "known_errors": ["Against 9 binding energies of H, O and small molecules on Ru, Rh and Ir, derived from measurements, the mean absolute error was 0.33 eV (29% of the mean size) in rev-vdW-DF2, 0.49 (43%) in r²SCAN+rVV10, 0.33 (29%) in optB88-vdW and 0.29 (25%) in RPBE. In rev-vdW-DF2, all of them were too strong. RPBE's error is mostly that of NH₃ and two alkanes, which it binds too weakly or not at all. In rev-vdW-DF2, 7 differences between them of over 0.2 eV (0.61 on average) were 25% off, and 100% had the right sign. So rev-vdW-DF2 missed our pass mark (0.2 eV and 25%, with differences under 50% off and 85% right in sign). Trends between faces are barely tested. No measured case had a halogen, a precursor or a large ligand, or was on Mo or a compound.", "In all 26 whole reactions that were checked against tabulated enthalpies (of metal halides, carbonyls and RuO₄), all four methods put the way from the gaseous precursor to the film too far uphill, by a mean 1.6 to 1.9 eV a molecule (47% to 57% of the mean size). Their spread doesn't show this error, and how it's shared among the steps is unknown.", "A random 75 early fragments were searched again, about three times as hard and from another seed. In rev-vdW-DF2 that found a state over 0.1 eV lower (3% of a mean formation energy) in 6 of them, by at most 0.8 eV. The larger ones among them had had about 50 to 65 starts on PET-MAD, where later ones have 112."], "first_starts_that_became_something_else_on_PET-MAD": {"MoO(OH)* + N*": 1, "MoO2(NH)*": 1}, "formation_energy_eV": {"reaction": "Mo(solid) + NH3(g) + 2 H2O(g) → MoO(OH)N* + 3 H2(g)", "rev-vdW-DF2": -2.08, "r²SCAN+rVV10": -2.13, "optB88-vdW": -2.39, "RPBE": -1.1, "range": "1.29 eV, 67% of their mean size (0.31 eV without RPBE)", "signs": "agree"}, "in_rev-vdW-DF2": {"bonded": "Mo to 4 Mo; N to 2 Mo; O to 1 Mo", "bonds_to_the_slab_Å": {"Mo1–Mo(s)": [2.55, 2.89, 3.02, 3.44], "N2–Mo(s)": [2.08, 2.08], "O5–Mo(s)": [2.02]}, "own_bonds_Å": {"Mo1–N2": 1.84, "Mo1–O3": 1.91, "O3–H4": 0.97, "Mo1–O5": 1.83}, "bader_charge_e": -1.09, "bader_charges_e": {"Mo1": 1.62, "N2": -1.18, "O3": -1.11, "H4": 0.56, "O5": -0.99}, "work_function_eV": {"clean": 4.15, "with_it": 4.59}, "d_band_centre_of_the_bonded_atoms_when_clean_eV": -0.3, "largest_move_of_a_slab_atom_Å": 0.24, "wavenumbers_cm-1": "93 99 132 156 198 254 267 348 424 458 556 650 683 746 3691", "poses_and_their_eV_above_it_on_the_structures_mesh": [["Mo to 4 Mo; N to 2 Mo; O to 1 Mo", 0.0], ["Mo to 4 Mo; N to 1 Mo; O to 1 Mo (×2)", 0.06], ["Mo to 4 Mo; N to 2 Mo; O to 1 Mo (×2)", 0.15], ["Mo to 4 Mo; N to 2 Mo; O to 1 Mo", 0.27]], "structure_Å": "Mo1 0.00 0.00 1.84; N2 -1.71 -0.39 1.28; O3 0.16 1.17 3.34; H4 0.80 1.90 3.39; O5 0.92 -1.59 1.81; Mo(s) -2.12 -1.73 -0.25; Mo(s) 0.89 1.11 -0.27; Mo(s) -1.96 1.07 -0.18; Mo(s) 0.87 -1.86 -0.19"}, "run_times": ["a search for a fragment's poses with the learned potential PET-MAD (113 atoms): 1,466 s on 16 vCPUs (Intel Xeon).", "relaxations with a learned potential, and not DFT (113 atoms): 30 s on one shared H100.", "rev-vdW-DF2 relaxation of a slab, 6 runs (108 to 113 atoms): 56 to 248 s each on 16 vCPUs (AMD EPYC, Intel Xeon).", "rev-vdW-DF2 single point on a slab, with a search for lower electronic states, 4 runs (108 to 113 atoms): 31 to 1,487 s each on 16 vCPUs (AMD EPYC, Intel Xeon).", "r²SCAN+rVV10 single point on a slab, with a search for lower electronic states, 2 runs (108 to 113 atoms): 227 to 269 s each on 16 vCPUs (AMD EPYC).", "optB88-vdW single point on a slab, with a search for lower electronic states, 2 runs (108 to 113 atoms): 95 to 115 s each on 16 vCPUs (Intel Xeon).", "RPBE single point on a slab, with a search for lower electronic states, 2 runs (108 to 113 atoms): 122 to 213 s each on 16 vCPUs (Intel Xeon).", "rev-vdW-DF2 force constants of an adsorbate by finite differences in the DFT code (113 atoms): 1,726 s on 16 vCPUs (Intel Xeon)."]}